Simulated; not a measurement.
{"formula": "Sc3PaS6", "space_group": "P2_1/m", "property": "relaxed structure and formation energy", "method": {"name": "r²SCAN", "program": "dft", "known_error": "On compounds of Pa to Cm in our tests, with or without rVV10, it missed over 50 measured formation enthalpies by 0.07 to 0.08 eV per atom and 147 volumes by 2.2% on average. Its competing phases and elements may have used any of our builds. Put on one zero, their energies agreed within 0.13 meV per atom in nine of ten, but about one magnetic run in fifty ended in another state."}, "notes": ["A learned potential took the relaxation's first steps, and DFT finished it. No distortion of lower symmetry was looked for, except any that an order of spins or orbitals brings, so the crystal may be unstable against one.", "The values with spin–orbit coupling rest on a further run, with no atom moved and the spins started along c. All the others leave it out. With Pa to Cm we haven't tested the coupling's effect on the formation energy against measurement, and it can differ much between functionals and between programs.", "The hull is built from a list of measured and predicted phases of these elements, in the same method. Most of those were relaxed by a learned potential and then loosely by DFT, which in a few left the potential's cell as it was.", "In our tests the cohesive energies of 22 transition metals missed by 0.4 eV per atom on average, and a compound carries its elements' errors in proportion.", "In our tests the cohesive energies of Th to Cm missed by up to 1 eV per atom.", "The states at the Fermi level are averaged over about 0.1 eV.", "A label such as Sc1 counts that element's sites, in the structure's order.", "The formation energy is relative to hcp Sc (ferromagnetic in r²SCAN, unlike the real metal; the moments lower that metal by about 40 meV per Sc atom), tetragonal Pa and orthorhombic S₈.", "Our list of phases has no other structure of this formula, so none was compared.", "Few compounds of Pa have been made, so a missing competing phase is likelier than usual.", "A partly filled 5f shell has several states in r²SCAN, and a calculation can end in one that is up to 0.1 eV per atom above the lowest, with another gap and another ranking of the magnetic orders.", "The moments on protactinium are the spins alone, without the orbital moment, which opposes the spin and is usually as large or larger. The real moments on protactinium, and their order, may be quite different, or they may vanish.", "Protactinium has no stable isotope, so this crystal is radioactive.", "r²SCAN puts the filled 5f levels of protactinium too high and the empty ones too low, which can close a gap, and then makes its magnetic order unreliable.", "r²SCAN can give a metal moments that are too large, or that the real one lacks, and can choose the wrong order."], "caution": "Some of these results are doubtful; see the notes after them.", "structure": {"cell": {"a": 10.644, "b": 3.746, "c": 10.822, "beta": 108.96}, "sites": [["Sc", "2e", 0.0585, 0.25, 0.1619], ["Sc", "2e", 0.3404, 0.25, 0.9138], ["Sc", "2e", 0.824, 0.25, 0.5002], ["Pa", "2e", 0.449, 0.25, 0.2993], ["S", "2e", 0.0227, 0.25, 0.3852], ["S", "2e", 0.1087, 0.25, 0.9413], ["S", "2e", 0.3791, 0.25, 0.5338], ["S", "2e", 0.5811, 0.25, 0.9101], ["S", "2e", 0.6997, 0.25, 0.2521], ["S", "2e", 0.7685, 0.25, 0.7319]], "relaxed_in": "r²SCAN", "before_relaxation": {"source": "a calculated one from the Alexandria database", "space_group": "P2_1/m", "cell": {"a": 10.622, "b": 3.741, "c": 10.799, "beta": 108.87}, "sites": [["Sc", "2e", 0.0606, 0.25, 0.162], ["Sc", "2e", 0.3419, 0.25, 0.9157], ["Sc", "2e", 0.8238, 0.25, 0.5006], ["Pa", "2e", 0.4491, 0.25, 0.2999], ["S", "2e", 0.0213, 0.25, 0.3843], ["S", "2e", 0.1089, 0.25, 0.9402], ["S", "2e", 0.3803, 0.25, 0.5345], ["S", "2e", 0.5824, 0.25, 0.9078], ["S", "2e", 0.6976, 0.25, 0.2524], ["S", "2e", 0.7656, 0.25, 0.7305]]}}, "values": {"formation_energy_eV_per_atom": -2.111, "energy_above_hull_meV_per_atom": 21, "cohesive_energy_eV_per_atom": 5.73, "band_gap_eV": 0.0, "states_at_fermi_level_per_eV_per_atom": 0.32, "unenhanced_sommerfeld_coefficient_mJ_per_K2_per_mol_of_atoms": 0.76, "density_g_per_cm3": 4.54, "volume_Å3_per_atom": 20.41, "magnetic_order": "ferromagnetic", "kind_of_order_is_decided_in_this_method": false, "net_moment_μB_per_formula_unit": 1.43, "formation_energy_with_spin_orbit_eV_per_atom": -2.11, "band_gap_with_spin_orbit_eV": 0.0, "states_at_fermi_level_with_spin_orbit_per_eV_per_atom": 0.43, "dimensions_of_bonding": 3, "is_polar": false, "nearest_neighbours_Å": {"Sc–S": 2.53, "Pa–S": 2.82}, "neighbours": {"Sc1 and Sc2": "6 S at 2.53 to 2.62 Å [ScS₆ octahedron, angles 83 to 98°]", "Sc3": "7 S at 2.53 to 2.79 Å", "Pa": "8 S at 2.82 to 2.91 Å", "S1 and S2": "4 Sc at 2.53 to 2.78 Å", "S3": "2 Sc at 2.79 Å and 3 Pa (2 at 2.82 and 1 at 2.87 Å)", "S4": "3 Sc (1 at 2.58 and 2 at 2.61 Å) and 2 Pa at 2.88 Å", "S5": "3 Sc (2 at 2.53 and 1 at 2.58 Å) and 1 Pa at 2.88 Å", "S6": "3 Sc (2 at 2.62 and 1 at 2.76 Å) and 2 Pa at 2.91 Å"}, "shortest_distances_of_other_pairs_Å": {"Sc–Sc": 3.75, "Pa–Pa": 3.75, "Sc–Pa": 3.88}, "lowest_mixture_of_other_formulas": [{"formula": "Sc3S4", "space_group": "C2/m", "share_of_atoms": 0.613, "formation_energy_eV_per_atom": -2.217, "structure_is_by_analogy": true}, {"formula": "ScPa8S17", "space_group": "C2/m", "share_of_atoms": 0.325, "formation_energy_eV_per_atom": -1.957, "structure_is_by_analogy": true}, {"formula": "Sc2S3", "space_group": "Fddd", "share_of_atoms": 0.062, "formation_energy_eV_per_atom": -2.197, "structure_is_from": "the Materials Project"}], "energy_above_that_mixture_meV_per_atom": 21}, "notes_on_the_results": {"notes": ["Through its 6 S, Sc1 shares edges with 6 Sc and 1 Pa, and corners with 4 Sc (Sc–S–Sc 120 to 142°) and 2 Pa. Through its 6 S, Sc2 shares edges with 4 Sc and 3 Pa, and corners with 5 Sc (Sc–S–Sc 120 to 130°) and 2 Pa. Through its 7 S, Sc3 shares a face with 1 Pa, edges with 6 Sc and 2 Pa, and corners with 3 Sc and 2 Pa. Through its 8 S, Pa shares faces with 1 Sc and 2 Pa, edges with 6 Sc and 2 Pa, and corners with 6 Sc.", "The magnetic order is undecided, since the lowest states are too close to rank with confidence."]}, "run_times": {"relaxation_and_ground_state": ["The learned potential PET-MAD, first guess at the structure, which DFT may not use (20 atoms): 8 s on 4 vCPUs (AMD EPYC).", "r²SCAN single point (20 atoms, 24 k-points, spin-polarised): 29 s on 4 vCPUs (Intel Xeon).", "r²SCAN single point, 17 runs: from 10 s (20 atoms, 120 k-points, light settings) to 3.4 min (80 atoms, 32 k-points, spin-polarised, light settings) on 16 vCPUs (Intel Xeon), summing to 18 min.", "r²SCAN relaxation, 2 runs (spin-polarised, 6 steps): 48 s (20 atoms, 90 k-points) and 1.7 min (40 atoms, 48 k-points) on 16 vCPUs (Intel Xeon).", "r²SCAN single point with band energies, 2 runs (20 atoms, 224 k-points, spin-polarised): 73 s (bands at 15 k-points) and 1.7 min (bands at 186 k-points) on 16 vCPUs (Intel Xeon).", "r²SCAN single point with density of states (20 atoms, 48 k-points, 384-point k-mesh for the density of states, spin-polarised): 39 s on 16 vCPUs (Intel Xeon).", "r²SCAN+SOC single point with density of states (20 atoms, 48 k-points, 384-point k-mesh for the density of states): 3.0 min on 16 vCPUs (Intel Xeon).", "Together these used 7.4 vCPU-hours."]}}